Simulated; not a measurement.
{"material": "Sn(100) on ZnF₂(110) (rutile structure)", "family": "metal films on oxides and halides", "design": {"metal": "Sn(100)", "substrate": "ZnF2(110)"}, "interface": "Sn(100) on ZnF₂(110) (rutile structure)", "metal_structure": "β-tin", "model": "A clean film on a clean face, at 0 K. It is strained to a common cell with at least six of its atoms to a layer, and never to a smaller one or a multiple of that, even where the two lattices match, so it usually meets the face at many different sites. The work of adhesion is the work to part them, or twice the metal's surface energy if that is less. The contact angle follows from it by the Young–Dupré equation.", "method": "r²SCAN+rVV10 with PAW at 450 eV, in the DFT code. The learned potential PET-MAD searched for the face's reconstruction and the film's placing, and DFT relaxed the lowest that it found, with the ceramic's lower half held and the film's outer layers rigid. There is no dipole correction. Each material's crystal and surface energy, and an insulator's band edges, were calculated once beforehand, and aren't among this design's timed runs.", "check_against_measurements": {"summary": "The work of adhesion was compared with published wetting, mostly read at second hand (Harding 1970, Ogino 1973, Li 1992, Gladkikh 2015, and others). Nearly all is of liquid drops, whose works were divided by 0.78, the median ratio of the liquids' measured tensions to the calculated surface energies. On 46 pairs, changes were 0.73 J/m² off, against 0.84 for predicting none, but changes of substrate alone were no better than predicting none, and Fe, Co and Ni on silica came out about 1 J/m² too low. So the least change is supported only for a change of metal. A single contact angle, fitted to all pairs, does better, at 0.60. Pairs that reacted in the laboratory were left out, though some are allowed here, such as Ti on MgO. The angle was not scored, and the height and the barrier are unchecked. Three pairs that were found later, on Y₂O₃ and BaTiO₃, were missed by 0.4 to 0.6 J/m², and leave those figures nearly as they are. Only 16 of the listed crystals were compared, so the rest are unchecked, as are films of Sb, Bi and compounds.", "properties": {"work of adhesion": {"bar": "missed, with an error in a change of 0.73 J/m² where at most 0.45 was allowed, and 73% of signs right where 80% were needed", "least_change_taken_as_resolved": "0.8 J/m²"}}, "failed": {"a work of adhesion's change between two substrates": "an error in a change of 0.68 J/m², against a bar of 0.45 and 0.60 for predicting no change"}}, "warnings": ["A barrier below about 1 eV may be no barrier at all, since r²SCAN's Fermi level stops near its own conduction edge, which lies up to 0.8 eV below HSE06's."], "work_of_adhesion_J_per_m2": 0.51, "work_to_part_J_per_m2": 0.51, "work_to_part_before_sides_relax_J_per_m2": 0.71, "work_to_part_by_PET_MAD_J_per_m2": 0.29, "given_back_as_sides_relax_J_per_m2": {"film": 0.04, "ceramic": 0.17}, "contact_angle_degrees": 99, "metal_surface_energy_J_per_m2": 0.59, "ceramic_surface_energy_mean_of_both_faces_J_per_m2": 0.74, "first_layer_above_highest_ceramic_atom_angstrom": 2.28, "first_layer_to_nearest_ceramic_atom": {"Sn–F": {"least_angstrom": 2.48, "mean_angstrom": 3.03, "film_atoms": 14, "film_atoms_near_the_least": 4, "near_means_within_angstrom": 0.35}, "Sn–Zn": {"least_angstrom": 2.82, "mean_angstrom": 3.76, "film_atoms": 14, "film_atoms_near_the_least": 2, "near_means_within_angstrom": 0.35}}, "in_the_top_angstrom_of_a_cell_of_the_bare_face": "1 F", "area_angstrom2": 123.9, "film_principal_strains": [0.0229, -0.0652], "angle_as_laid_between_film_shortest_in_plane_bond_and_face_shortest_repeat_degrees": 14.3, "k_mesh": [4, 2, 1], "electron_barrier_with_HSE06_edges_eV": 0.98, "ceramic_HSE06_gap_on_its_mesh_eV": 6.19, "barrier_range_over_the_middle_atoms_eV": 1.03, "barrier_definition": "The bulk's HSE06 conduction edge, lined up on the electrostatic potential at the slab's middle atoms, less the slab's r²SCAN+rVV10 Fermi level. The range is the span of those atoms' line-ups. That span is between single sites of a thin, relaxed slab, and isn't the mean's error. In 173 test designs the innermost atoms alone moved the mean by at most about 0.25 eV.", "bulk_HSE06_and_r2SCAN_edges_seconds_on_16_CPUs": 20, "crystals": ["ZnF₂ is indexed in P42/mnm, with a = 4.683 Å, c = 3.118 Å, as DFT relaxed it. It started from the Crystallography Open Database's entry 2103615, which PET-MAD relaxed first."], "structure_relaxed_by_PET_MAD": {"cell_angstrom": [[0.0, -6.237, 0.0], [19.868, -3.118, 0.0], [0.0, 0.0, 31.588]], "elements": ["F", "F", "F", "F", "F", "F", "F", "F", "F", "F", "F", "F", "F", "F", "F", "F", "F", "F", "Zn", "Zn", "Zn", "Zn", "Zn", "Zn", "Zn", "Zn", "Zn", "Zn", "Zn", "Zn", "F", "F", "F", "F", "F", "F", "F", "F", "F", "F", "F", "F", "F", "F", "F", "F", "F", "F", "F", "F", "F", "F", "F", "F", "Zn", "Zn", "Zn", "Zn", "Zn", "Zn", "Zn", "Zn", "Zn", "Zn", "Zn", "Zn", "F", "F", "F", "F", "F", "F", "F", "F", "F", "F", "F", "F", "F", "F", "F", "F", "F", "F", "F", "F", "F", "F", "F", "F", "Zn", "Zn", "Zn", "Zn", "Zn", "Zn", "Zn", "Zn", "Zn", "Zn", "Zn", "Zn", "F", "F", "F", "F", "F", "F", "Sn", "Sn", "Sn", "Sn", "Sn", "Sn", "Sn", "Sn", "Sn", "Sn", "Sn", "Sn", "Sn", "Sn", "Sn", "Sn", "Sn", "Sn", "Sn", "Sn", "Sn", "Sn", "Sn", "Sn", "Sn", "Sn", "Sn", "Sn", "Sn", "Sn", "Sn", "Sn", "Sn", "Sn", "Sn", "Sn", "Sn", "Sn", "Sn", "Sn", "Sn", "Sn", "Sn", "Sn", "Sn", "Sn", "Sn", "Sn", "Sn", "Sn", "Sn", "Sn", "Sn", "Sn", "Sn", "Sn"], "positions_angstrom": [[9.934, -6.24, 5.5], [3.311, -6.24, 5.5], [9.934, -3.122, 5.5], [3.311, -3.122, 5.5], [16.556, -6.24, 5.5], [16.556, -3.122, 5.5], [7.85, -4.679, 6.632], [1.227, -4.679, 6.632], [7.85, -1.56, 6.632], [1.227, -1.56, 6.632], [14.473, -4.679, 6.632], [14.473, -7.797, 6.632], [12.017, -4.679, 6.632], [5.394, -4.679, 6.632], [12.017, -7.797, 6.632], [5.394, -1.56, 6.632], [18.64, -4.679, 6.632], [18.64, -7.797, 6.632], [13.245, -6.238, 6.827], [6.622, -6.238, 6.827], [13.245, -3.12, 6.827], [6.622, -3.12, 6.827], [19.867, -6.238, 6.827], [19.867, -3.12, 6.827], [9.934, -4.68, 6.641], [3.311, -4.68, 6.641], [9.934, -1.562, 6.641], [3.311, -1.562, 6.641], [16.556, -4.68, 6.641], [16.556, -7.799, 6.641], [9.934, -6.238, 8.071], [3.312, -6.238, 8.071], [9.934, -3.12, 8.071], [3.312, -3.12, 8.071], [16.557, -6.238, 8.071], [16.557, -3.12, 8.071], [13.245, -6.237, 8.789], [6.622, -6.237, 8.789], [13.245, -3.119, 8.789], [6.622, -3.119, 8.789], [19.867, -6.237, 8.789], [19.867, -3.119, 8.789], [11.24, -4.678, 10.085], [4.617, -4.678, 10.085], [11.24, -7.796, 10.085], [4.617, -1.559, 10.085], [17.862, -4.678, 10.085], [17.862, -7.796, 10.085], [8.628, -4.678, 10.085], [2.005, -4.678, 10.085], [8.628, -1.559, 10.085], [2.005, -1.559, 10.085], [15.251, -4.678, 10.085], [15.251, -7.796, 10.085], [9.934, -6.237, 10.085], [3.311, -6.237, 10.085], [9.934, -3.118, 10.085], [3.311, -3.118, 10.085], [16.557, -6.237, 10.085], [16.557, -3.118, 10.085], [13.245, -4.678, 10.085], [6.623, -4.678, 10.085], [13.245, -7.796, 10.085], [6.623, -1.559, 10.085], [0.0, -1.559, 10.085], [0.0, -4.678, 10.085], [13.244, -6.238, 11.438], [6.624, -6.239, 11.444], [13.244, -3.12, 11.436], [6.628, -3.118, 11.444], [-0.002, -3.121, 11.443], [-0.005, -0.006, 11.44], [9.938, -6.227, 12.153], [3.319, -6.255, 12.143], [9.936, -3.11, 12.166], [3.326, -3.12, 12.15], [16.564, -6.254, 12.155], [16.565, -3.135, 12.163], [7.899, -4.676, 13.607], [1.237, -4.701, 13.612], [7.896, -1.555, 13.626], [1.234, -1.576, 13.642], [14.51, -4.692, 13.573], [14.509, -7.809, 13.582], [12.012, -4.675, 13.608], [5.403, -4.678, 13.64], [12.01, -7.796, 13.591], [5.4, -1.567, 13.65], [18.607, -4.698, 13.606], [18.608, -7.814, 13.601], [13.256, -6.243, 13.39], [6.634, -6.237, 13.393], [13.26, -3.124, 13.388], [6.64, -3.118, 13.395], [19.875, -6.257, 13.396], [19.869, -3.139, 13.39], [9.956, -4.663, 13.478], [3.319, -4.697, 13.46], [9.953, -1.537, 13.473], [3.317, -1.575, 13.497], [16.561, -4.709, 13.47], [16.56, -7.82, 13.471], [9.996, -6.214, 14.745], [3.328, -6.246, 14.712], [10.007, -3.091, 14.758], [3.274, -3.157, 14.719], [16.528, -6.276, 14.754], [16.526, -3.158, 14.761], [5.1, -2.421, 17.268], [2.273, -3.719, 17.189], [7.916, -7.355, 17.209], [13.626, -4.677, 17.002], [10.752, -6.008, 17.216], [16.453, -3.271, 17.204], [19.302, -8.209, 17.071], [7.564, -4.327, 17.126], [4.716, -5.635, 17.209], [10.392, -2.985, 17.195], [16.113, -6.489, 17.234], [13.248, -7.869, 16.996], [18.943, -5.166, 17.106], [21.774, -3.833, 17.296], [5.131, -5.539, 20.183], [2.286, -0.616, 20.232], [7.958, -4.202, 20.11], [13.624, -7.768, 20.016], [10.812, -2.869, 20.228], [16.477, -6.42, 20.235], [19.304, -5.086, 20.09], [4.734, -2.533, 20.207], [21.761, -6.965, 20.197], [7.58, -1.198, 20.16], [13.266, -4.758, 20.014], [10.415, -6.096, 20.218], [16.078, -3.408, 20.235], [18.934, -8.315, 20.074], [5.29, -2.311, 23.154], [2.451, -3.647, 23.154], [8.128, -7.211, 23.154], [13.804, -4.538, 23.154], [10.966, -5.875, 23.154], [16.643, -3.202, 23.154], [19.481, -8.102, 23.154], [7.418, -4.427, 23.154], [4.58, -5.763, 23.154], [10.257, -3.09, 23.154], [15.933, -6.654, 23.154], [13.095, -7.991, 23.154], [18.771, -5.318, 23.154], [21.61, -3.982, 23.154], [5.29, -5.429, 26.088], [2.451, -0.529, 26.088], [8.128, -4.093, 26.088], [13.804, -7.657, 26.088], [10.966, -2.756, 26.088], [16.643, -6.32, 26.088], [19.481, -4.984, 26.088], [4.58, -2.645, 26.088], [21.61, -7.1, 26.088], [7.418, -1.309, 26.088], [13.095, -4.872, 26.088], [10.257, -6.209, 26.088], [15.933, -3.536, 26.088], [18.772, -8.436, 26.088]]}, "structure_relaxed_by_DFT": {"cell_angstrom": [[0.0, -6.237, 0.0], [19.868, -3.118, 0.0], [0.0, 0.0, 31.588]], "elements": ["F", "F", "F", "F", "F", "F", "F", "F", "F", "F", "F", "F", "F", "F", "F", "F", "F", "F", "Zn", "Zn", "Zn", "Zn", "Zn", "Zn", "Zn", "Zn", "Zn", "Zn", "Zn", "Zn", "F", "F", "F", "F", "F", "F", "F", "F", "F", "F", "F", "F", "F", "F", "F", "F", "F", "F", "F", "F", "F", "F", "F", "F", "Zn", "Zn", "Zn", "Zn", "Zn", "Zn", "Zn", "Zn", "Zn", "Zn", "Zn", "Zn", "F", "F", "F", "F", "F", "F", "F", "F", "F", "F", "F", "F", "F", "F", "F", "F", "F", "F", "F", "F", "F", "F", "F", "F", "Zn", "Zn", "Zn", "Zn", "Zn", "Zn", "Zn", "Zn", "Zn", "Zn", "Zn", "Zn", "F", "F", "F", "F", "F", "F", "Sn", "Sn", "Sn", "Sn", "Sn", "Sn", "Sn", "Sn", "Sn", "Sn", "Sn", "Sn", "Sn", "Sn", "Sn", "Sn", "Sn", "Sn", "Sn", "Sn", "Sn", "Sn", "Sn", "Sn", "Sn", "Sn", "Sn", "Sn", "Sn", "Sn", "Sn", "Sn", "Sn", "Sn", "Sn", "Sn", "Sn", "Sn", "Sn", "Sn", "Sn", "Sn", "Sn", "Sn", "Sn", "Sn", "Sn", "Sn", "Sn", "Sn", "Sn", "Sn", "Sn", "Sn", "Sn", "Sn"], "positions_angstrom": [[9.934, -6.24, 5.5], [3.311, -6.24, 5.5], [9.934, -3.122, 5.5], [3.311, -3.122, 5.5], [16.556, -6.24, 5.5], [16.556, -3.122, 5.5], [7.85, -4.679, 6.632], [1.227, -4.679, 6.632], [7.85, -1.56, 6.632], [1.227, -1.56, 6.632], [14.473, -4.679, 6.632], [14.473, -7.797, 6.632], [12.017, -4.679, 6.632], [5.394, -4.679, 6.632], [12.017, -7.797, 6.632], [5.394, -1.56, 6.632], [18.64, -4.679, 6.632], [18.64, -7.797, 6.632], [13.245, -6.238, 6.827], [6.622, -6.238, 6.827], [13.245, -3.12, 6.827], [6.622, -3.12, 6.827], [19.867, -6.238, 6.827], [19.867, -3.12, 6.827], [9.934, -4.68, 6.641], [3.311, -4.68, 6.641], [9.934, -1.562, 6.641], [3.311, -1.562, 6.641], [16.556, -4.68, 6.641], [16.556, -7.799, 6.641], [9.934, -6.238, 8.071], [3.312, -6.238, 8.071], [9.934, -3.12, 8.071], [3.312, -3.12, 8.071], [16.557, -6.238, 8.071], [16.557, -3.12, 8.071], [13.245, -6.237, 8.789], [6.622, -6.237, 8.789], [13.245, -3.119, 8.789], [6.622, -3.119, 8.789], [19.867, -6.237, 8.789], [19.867, -3.119, 8.789], [11.24, -4.678, 10.085], [4.617, -4.678, 10.085], [11.24, -7.796, 10.085], [4.617, -1.559, 10.085], [17.862, -4.678, 10.085], [17.862, -7.796, 10.085], [8.628, -4.678, 10.085], [2.005, -4.678, 10.085], [8.628, -1.559, 10.085], [2.005, -1.559, 10.085], [15.251, -4.678, 10.085], [15.251, -7.796, 10.085], [9.934, -6.237, 10.085], [3.311, -6.237, 10.085], [9.934, -3.118, 10.085], [3.311, -3.118, 10.085], [16.557, -6.237, 10.085], [16.557, -3.118, 10.085], [13.245, -4.678, 10.085], [6.623, -4.678, 10.085], [13.245, -7.796, 10.085], [6.623, -1.559, 10.085], [0.0, -1.559, 10.085], [0.0, -4.678, 10.085], [13.252, -6.23, 11.414], [6.588, -6.249, 11.351], [13.254, -3.136, 11.378], [6.624, -3.118, 11.454], [0.021, -3.107, 11.347], [0.003, -0.003, 11.451], [9.995, -6.242, 12.068], [3.343, -6.254, 12.087], [9.944, -3.135, 12.075], [3.336, -3.11, 12.088], [16.508, -6.224, 12.076], [16.547, -3.146, 12.08], [7.953, -4.792, 13.295], [1.277, -4.604, 13.413], [7.937, -1.53, 13.428], [1.256, -1.569, 13.51], [14.507, -4.702, 13.508], [14.536, -7.842, 13.344], [12.009, -4.692, 13.506], [5.376, -4.747, 13.477], [11.978, -7.844, 13.317], [5.397, -1.571, 13.566], [18.568, -4.712, 13.445], [18.551, -7.696, 13.291], [13.251, -6.286, 13.45], [6.626, -6.274, 13.315], [13.262, -3.143, 13.37], [6.697, -3.173, 13.554], [19.875, -6.208, 13.315], [19.842, -3.074, 13.552], [9.965, -4.691, 13.402], [3.32, -4.686, 13.422], [9.956, -1.552, 13.385], [3.324, -1.57, 13.447], [16.549, -4.701, 13.414], [16.558, -7.804, 13.384], [10.034, -6.241, 14.643], [3.268, -6.242, 14.649], [10.023, -3.111, 14.622], [3.34, -3.138, 14.657], [16.481, -6.267, 14.664], [16.5, -3.129, 14.639], [4.872, -2.21, 17.188], [2.123, -3.933, 17.152], [7.82, -6.865, 17.05], [13.584, -4.408, 16.958], [10.75, -5.817, 17.149], [16.563, -3.275, 17.114], [19.456, -8.774, 16.292], [7.332, -3.7, 16.326], [4.819, -5.419, 17.136], [10.308, -2.786, 17.102], [15.991, -6.468, 17.129], [13.146, -7.604, 16.407], [18.985, -5.635, 16.976], [21.908, -4.022, 17.189], [4.933, -5.556, 20.091], [2.083, -0.634, 20.13], [7.65, -3.723, 19.439], [13.291, -7.724, 19.52], [10.574, -3.016, 20.104], [16.12, -6.339, 20.13], [19.061, -5.597, 19.963], [4.829, -2.478, 20.128], [21.835, -6.896, 20.114], [7.688, -0.643, 20.02], [13.455, -4.574, 19.981], [10.633, -6.099, 20.128], [16.217, -3.134, 20.109], [19.153, -8.754, 19.433], [5.237, -2.268, 23.074], [2.399, -3.604, 23.074], [8.076, -7.168, 23.074], [13.752, -4.495, 23.074], [10.914, -5.831, 23.074], [16.59, -3.158, 23.074], [19.428, -8.059, 23.074], [7.366, -4.384, 23.074], [4.528, -5.72, 23.074], [10.204, -3.047, 23.074], [15.881, -6.611, 23.074], [13.042, -7.947, 23.074], [18.719, -5.274, 23.074], [21.557, -3.938, 23.074], [5.237, -5.386, 26.007], [2.399, -0.486, 26.007], [8.076, -4.05, 26.007], [13.752, -7.613, 26.007], [10.914, -2.713, 26.007], [16.59, -6.277, 26.007], [19.429, -4.94, 26.007], [4.528, -2.602, 26.007], [21.557, -7.056, 26.007], [7.366, -1.265, 26.007], [13.042, -4.829, 26.007], [10.204, -6.166, 26.007], [15.881, -3.493, 26.007], [18.719, -8.393, 26.007]]}, "run_times": ["search of a film's placings with PET-MAD (164 atoms): 69 s on 16 vCPUs (Intel Xeon).", "r²SCAN+rVV10 relaxation of a slab, 5 runs (56 to 164 atoms): 52 to 2,091 s each on 16 vCPUs (AMD EPYC, Intel Xeon).", "r²SCAN+rVV10 levels of a slab (164 atoms): 195 s on 16 vCPUs (Intel Xeon)."]}